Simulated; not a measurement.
{"material": "amorphous Al₂O₃", "defect": "interstitial Ni", "method": "These results are calculated by density functional theory, in the hybrid HSE06 unless a key names another functional. The film is modelled by 6 periodic cells, with no surface, which were chosen from 8 for a low energy and a wide gap. First the learned potential PET-MAD-S 1.6 quenched them from the melt at about 60 K/ps, with springs to keep hot anions from pairing. r²SCAN then aged each by keeping whichever of over 100 local disturbances lowered it, and r²SCAN+rVV10 relaxed it to zero stress. Plain r²SCAN then relaxed its atoms once more. Each site is a random hollow of a cell. The film only relaxes about the defect, and isn't melted or annealed with it, so an impurity that was there during growth may be bonded otherwise. The search can move the defect by a bond or more, and to another place at each charge. Our plane-wave PAW DFT code relaxed each charge at fixed volume and spin, first in r²SCAN (500 eV) from distorted starts and from the neighbouring charges' structures, and then in HSE06 (450 eV) from the best of those, at the k-point (¼, ¼, ¼), with Γ too for the band edges. Spin–orbit coupling and zero-point motion are left out. Charged cells have Kumagai and Oba's correction, and vertical levels that of Gake et al., both in our own code, with the film's dielectric constants from perturbation theory in r²SCAN, at Γ in one to three of its cells.", "known_error": "In our tests, mostly on vacancies, H and main-group guests in oxides and nitrides, a site's thermodynamic level in HSE06 moved by 0.05 eV in VASP at the same structures (root mean square), by 0.2 in a cell four times as large, and by 0.2 with 60% more starts, which moved a mean of six sites by 0.1. Most hardly moved, and a few by 1 eV or more. Those starts moved HSE06's vertical levels by 0.4 eV, and formation energies in both HSE06 and r²SCAN by 0.2, apart from two sites in Si₃N₄. Where we compared them, HSE06's gaps of such cells lay from about 1.5 eV under measured ones (SiO₂ and AlN) to about 1 over (Nb₂O₅), so whether a level near an edge is in a real film's gap isn't settled.", "check_against_measurements": "In HSE06, eleven vertical levels in amorphous oxides were 0.9 eV from measured absorption, photoemission and detrapping energies (root mean square), which misses our bar of 0.6, though an absorption also has the attraction that these leave out. The error in a change was 1.2 eV, against 2.1 for predicting none. HSE06's thermodynamic levels in two silicate glasses failed against redox potentials in melts: under 80% of pairs were in order, and changes were worse than predicting none. A melt compensates each charge and these cells don't, and the errors follow the defect's charge, by about 1 eV for each unit.", "definitions": "A level is the Fermi level at which two relaxed charges are equal in energy, whatever barrier lies between them. A vertical level keeps the atoms of its first charge, and has no attraction between electron and hole. Each method's edges are its own highest filled and lowest empty levels of the same cell with nothing added. They can be tail states, and they and the film's own traps can lie on the miscoordinated atoms that a fast quench leaves. U is the level at which a charge gains an electron less that at which it loses one. It is given only at sites where every carrier is on or beside the defect, and the spin on the Ni changes in both steps with no bond between anions made or broken, so its mean needn't be the difference of the mean levels. A carrier counts as spread if under about half of it lies in a sphere of 15 atoms' volume. So small a cell can't hold a shallow, hydrogen-like state. A state with no unpaired electron is spin-restricted. Each method has its own state of each charge, which is the lowest that it found, except that one with a spread carrier has to be 0.7 eV lower to count, and one with a carrier trapped elsewhere 0.5 eV. Charges that weren't tried can be lower, as the film itself can trap further carriers. A bond is any contact within 0.45 Å of the covalent radii's sum that no third atom bridges at over 80°. Formation energies have the Fermi level at the method's own valence edge, and exchange atoms with fcc Ni. They leave out what the glass itself gained, where undoing the defect shows a gain. If the Ni held all the change, its formal valence would be the charge. An atom's spin or share is that in its Voronoi cell.", "charges_tried": ["+3", "+2", "+1", "0"], "charges_left_out_as_too_large_for_the_cell": ["+4"], "site": "2 of 6", "place_angstrom": [6.89, 3.59, 0.3], "the_host_cells_atoms_by_number_of_bonds_in_r2scan": {"Al": {"4": 15, "5": 23, "6": 6}, "O": {"3": 53, "4": 13}}, "structure_before_relaxing_made_from_the_r2scan_host": {"lattice_angstrom": [[10.613, 0.201, -0.081], [0.205, 10.437, 0.081], [-0.082, 0.079, 10.507]], "positions_angstrom": {"Al1": [0.09, 1.56, 0.84], "Al2": [10.36, 4.73, 2.03], "Al3": [6.08, 9.12, 5.41], "Al4": [9.08, 7.19, 0.72], "Al5": [10.92, 10.19, 6.19], "Al6": [1.1, 4.56, 4.69], "Al7": [6.62, 8.23, 0.24], "Al8": [9.06, 8.56, 5.36], "Al9": [1.17, 6.33, 0.69], "Al10": [4.14, 3.89, 6.07], "Al11": [7.08, 5.2, 1.77], "Al12": [8.58, 2.74, 2.85], "Al13": [2.58, 0.48, 10.49], "Al14": [9.51, 4.34, 10.03], "Al15": [2.22, 7.5, 3.26], "Al16": [2.23, 0.08, 2.8], "Al17": [2.49, 2.92, 2.47], "Al18": [5.13, 1.25, 6.06], "Al19": [7.21, 7.86, 8.08], "Al20": [0.53, 5.56, 7.91], "Al21": [8.42, 10.6, 7.16], "Al22": [1.73, 3.21, 9.79], "Al23": [7.7, 0.56, 4.2], "Al24": [4.94, 3.39, 0.65], "Al25": [4.23, 6.46, 1.15], "Al26": [4.42, 6.78, 4.52], "Al27": [8.57, 10.39, 1.24], "Al28": [3.4, 0.84, 7.99], "Al29": [3.11, 9.39, 5.75], "Al30": [7.22, 7.48, 3.51], "Al31": [3.38, 5.25, 9.05], "Al32": [4.31, 8.61, 8.99], "Al33": [5.32, 0.55, 1.58], "Al34": [9.28, 2.84, 5.79], "Al35": [1.35, 7.0, 5.89], "Al36": [0.6, 8.96, 0.97], "Al37": [8.89, 1.88, 8.99], "Al38": [0.77, 8.59, 8.83], "Al39": [8.07, 4.79, 7.88], "Al40": [5.87, 0.5, 9.29], "Al41": [1.98, 2.05, 5.36], "Al42": [5.67, 2.74, 3.42], "Al43": [5.21, 6.2, 7.2], "Al44": [8.29, 5.3, 4.63], "O45": [8.32, 8.74, 7.01], "O46": [2.55, 9.13, 3.89], "O47": [5.61, 7.96, 4.1], "O48": [4.9, 7.86, 0.37], "O49": [7.68, 9.16, 4.2], "O50": [2.32, 1.61, 3.64], "O51": [1.3, 4.11, 2.92], "O52": [4.42, 4.56, 7.69], "O53": [2.65, 3.84, 5.13], "O54": [8.09, 3.51, 9.12], "O55": [4.93, 5.49, 5.53], "O56": [3.56, 0.18, 1.6], "O57": [6.92, 5.65, 3.52], "O58": [7.93, 7.68, 9.81], "O59": [6.89, 6.04, 7.9], "O60": [4.64, 10.19, 5.4], "O61": [0.76, 0.08, 1.77], "O62": [8.58, 7.0, 4.72], "O63": [9.1, 1.82, 7.19], "O64": [3.36, 1.94, 6.51], "O65": [9.35, 4.43, 3.54], "O66": [6.83, 9.94, 0.89], "O67": [7.57, 0.63, 8.7], "O68": [8.4, 4.39, 6.17], "O69": [5.33, 2.82, 5.15], "O70": [6.1, 9.01, 8.99], "O71": [10.71, 7.76, 10.08], "O72": [4.14, 6.87, 8.51], "O73": [3.13, 7.54, 5.64], "O74": [3.75, 6.57, 2.88], "O75": [10.49, 2.8, 9.6], "O76": [10.85, 8.54, 5.49], "O77": [1.85, 2.16, 0.93], "O78": [9.48, 8.92, 1.32], "O79": [8.15, 2.31, 4.53], "O80": [1.4, 6.33, 4.22], "O81": [1.78, 4.55, 8.55], "O82": [2.77, 6.14, 10.64], "O83": [0.5, 5.4, 6.19], "O84": [0.35, 2.83, 5.37], "O85": [1.73, 7.82, 1.67], "O86": [5.88, 7.9, 6.69], "O87": [1.59, 0.27, 5.76], "O88": [7.36, 7.29, 1.71], "O89": [10.36, 6.49, 1.81], "O90": [0.6, 4.6, 0.35], "O91": [8.48, 0.91, 2.59], "O92": [5.16, 1.19, 7.84], "O93": [9.6, 5.42, 8.55], "O94": [9.32, 0.88, 0.03], "O95": [9.36, 10.47, 5.44], "O96": [4.26, 3.12, 2.33], "O97": [1.21, 7.22, 7.77], "O98": [6.96, 3.41, 2.33], "O99": [9.81, 3.02, 1.61], "O100": [6.74, 0.37, 5.86], "O101": [2.28, 1.61, 9.1], "O102": [5.49, 5.13, 0.93], "O103": [5.94, 1.0, 3.18], "O104": [5.6, 1.76, 0.26], "O105": [8.56, 5.19, 0.74], "O106": [3.3, 9.5, 7.62], "O107": [3.5, 3.78, 10.14], "O108": [4.25, 10.33, 9.73], "O109": [1.6, 9.6, 10.1], "O110": [10.49, 9.99, 7.86], "Ni111": [6.89, 3.59, 0.3]}}, "gap_in_hse06_ev": 5.55, "gap_in_r2scan_ev": 4.45, "levels": [{"charges": "+3/+2", "above_valence_edge_in_hse06_ev": -0.35, "below_conduction_edge_in_hse06_ev": 5.9, "above_valence_edge_in_r2scan_ev": -0.66, "notes_on_hse06": ["Here it lies below the valence edge, so charge +3 is at best metastable."]}, {"charges": "+2/+1", "above_valence_edge_in_hse06_ev": 2.43, "below_conduction_edge_in_hse06_ev": 3.13, "above_valence_edge_in_r2scan_ev": 1.52}, {"charges": "+1/0", "above_valence_edge_in_hse06_ev": 4.24, "below_conduction_edge_in_hse06_ev": 1.32, "above_valence_edge_in_r2scan_ev": 2.97}], "vertical_levels": [{"from_charge": "+3", "to_charge": "+2", "above_valence_edge_in_hse06_ev": 1.33, "below_conduction_edge_in_hse06_ev": 4.22}, {"from_charge": "+2", "to_charge": "+1", "above_valence_edge_in_hse06_ev": 3.81, "below_conduction_edge_in_hse06_ev": 1.75}, {"from_charge": "+1", "to_charge": "+2", "above_valence_edge_in_hse06_ev": 0.47, "below_conduction_edge_in_hse06_ev": 5.09}, {"from_charge": "0", "to_charge": "+1", "above_valence_edge_in_hse06_ev": 2.73, "below_conduction_edge_in_hse06_ev": 2.82}], "u_by_charge_in_hse06_ev": {"+2": 2.77, "+1": 1.81}, "states_in_hse06": [{"charge": "+3", "unpaired_electrons": 1, "carriers": "on or beside the defect", "formation_energy_in_r2scan_ev": -1.27, "correction_included_in_hse06_ev": 2.56, "bonds_of_the_added_Ni": "O at 1.73, O at 1.83, O at 1.85, O at 1.97 Å", "atoms_with_most_spin": [{"atom": "Ni111", "spin": 0.97}], "other_minima": [{"uncorrected_energy_over_this_in_hse06_ev": -0.31, "unpaired_electrons": 3, "carriers": "some trapped elsewhere in the film"}], "unpaired_electrons_tried_in_either_method": [1, 3], "starts": {"HSE06": 2, "r²SCAN": 24}, "largest_force_ev_per_angstrom": 0.012, "relaxed_positions_of_atoms_that_moved_over_0.15_angstrom": {"Al11": [7.14, 5.4, 1.84], "Al22": [1.49, 3.2, 9.79], "Al24": [5.3, 3.57, 1.02], "Al40": [5.95, 0.3, 9.3], "Al43": [5.34, 6.3, 7.19], "O52": [4.54, 4.19, 7.79], "O55": [4.8, 5.49, 5.7], "O66": [6.79, 10.01, 0.76], "O81": [1.9, 4.53, 8.65], "O92": [5.19, 1.38, 7.97], "O98": [6.83, 3.43, 2.21], "O99": [9.72, 3.07, 1.5], "O102": [5.54, 5.34, 1.11], "O104": [5.6, 1.9, 0.14], "O107": [4.11, 3.93, 10.11], "Ni111": [5.04, 2.82, -1.5]}}, {"charge": "+2", "unpaired_electrons": 2, "carriers": "on or beside the defect", "lowest_of_the_charges_tried_at_fermi_levels": "below 2.43 eV", "formation_energy_in_r2scan_ev": -1.93, "correction_included_in_hse06_ev": 1.3, "bonds_of_the_added_Ni": "O at 1.90, O at 1.94, O at 1.94, O at 2.19 Å", "atoms_with_most_spin": [{"atom": "Ni111", "spin": 1.73}, {"atom": "O107", "spin": 0.1, "from_the_added_atom_angstrom": 1.9, "bonds": "Al at 1.79, Al at 1.82, Ni at 1.90 Å"}], "unpaired_electrons_tried_in_either_method": [0, 2], "starts": {"HSE06": 1, "r²SCAN": 21}, "largest_force_ev_per_angstrom": 0.016, "relaxed_positions_of_atoms_that_moved_over_0.15_angstrom": {"Al24": [5.16, 3.51, 0.94], "Al40": [5.93, 0.32, 9.31], "O52": [4.56, 4.42, 7.7], "O102": [5.51, 5.28, 1.06], "O107": [3.94, 3.83, 10.09], "Ni111": [5.21, 2.91, -1.63]}}, {"charge": "+1", "unpaired_electrons": 1, "carriers": "on or beside the defect", "lowest_of_the_charges_tried_at_fermi_levels": "above 2.43 eV and below 4.24 eV", "formation_energy_in_r2scan_ev": -0.41, "correction_included_in_hse06_ev": 0.44, "bonds_of_the_added_Ni": "O at 2.00, O at 2.09, O at 2.12 Å", "atoms_with_most_spin": [{"atom": "Ni111", "spin": 0.98}], "unpaired_electrons_tried_in_either_method": [1, 3], "starts": {"HSE06": 2, "r²SCAN": 16}, "largest_force_ev_per_angstrom": 0.042, "relaxed_positions_of_atoms_that_moved_over_0.15_angstrom": {"O52": [4.57, 4.45, 7.76], "O92": [5.2, 1.35, 7.92], "Ni111": [6.08, 3.16, -2.04]}}, {"charge": "0", "unpaired_electrons": 0, "carriers": "on or beside the defect", "lowest_of_the_charges_tried_at_fermi_levels": "above 4.24 eV", "formation_energy_in_r2scan_ev": 2.56, "bonds_of_the_added_Ni": "O at 1.93, O at 1.96, Al at 2.32, Al at 2.75 Å", "unpaired_electrons_tried_in_either_method": [0, 2], "starts": {"HSE06": 2, "r²SCAN": 19}, "largest_force_ev_per_angstrom": 0.012, "relaxed_positions_of_atoms_that_moved_over_0.15_angstrom": {"O52": [4.6, 4.45, 7.8], "O59": [7.02, 6.2, 7.79], "Ni111": [6.24, 3.58, -1.87]}}]}